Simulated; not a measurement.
{"formula": "Sc3Pd", "space_group": "Cmcm", "property": "electric field gradients and quadrupole couplings", "method": {"name": "r²SCAN", "program": "our DFT code", "known_error": "In our tests on 74 crystals, none a known magnet or with a U, 83 quadrupole couplings lay typically 10% from the measured ones, but small ones can be far off, and in four salts with nearly degenerate d orbitals Fe's Mössbauer splittings were mostly 1.6 to 3 times too large."}, "notes": ["The gradients are for atoms at rest. Vzz is the tensor's principal value of largest size. A coupling is the size of eQVzz/h, for the isotope's tabulated quadrupole moment Q (Stone, IAEA, INDC(NDS)-0833, 2021). A site's number counts its element's sites in the structure's order.", "The gradient at Pd is what is left of large parts that cancel. In our repeats of gradients over 0.3 × 10²¹ V/m² that passed our other checks, our DFT code's and VASP's sizes differed by over a quarter at 3 of 36 sites of Pd and 12 of 55 of Pt.", "The gradients are those of the magnetic state, whose order, uneven filling of the orbitals or slight distortion can give a site a gradient or an asymmetry that the structure's symmetry forbids. Where it makes a site's atoms differ, the largest is given. An NQR line leaves out the hyperfine field of that order, which would split it.", "The remaining notes are on the crystal's structure and ground state.", "r²SCAN can give a metal moments that are too large, or that the real one lacks, and can choose the wrong order."], "caution": "Some of these results are doubtful; see the notes after them.", "structure": {"cell": {"a": 3.409, "b": 11.577, "c": 8.879}, "sites": [["Sc", "4c", 0, 0.062, 0.25], ["Sc", "8f", 0, 0.3651, 0.0604], ["Pd", "4c", 0, 0.7548, 0.25]], "relaxed_in": "r²SCAN", "starting_structure": "a calculated one from the Alexandria database"}, "values": {"sites": {"Sc1": {"Vzz_1e21_V_per_m2": 1.58, "asymmetry": 0.2, "Vzz_axis": "along c", "isotope": "45Sc", "quadrupole_coupling_size_MHz": 8.43, "highest_NQR_line_MHz": 1.8}, "Sc2": {"Vzz_1e21_V_per_m2": -1.04, "asymmetry": 0.08, "Vzz_axis": "at 40° to its shortest bond (to Pd)", "isotope": "45Sc", "quadrupole_coupling_size_MHz": 5.54, "highest_NQR_line_MHz": 1.19}, "Pd": {"Vzz_1e21_V_per_m2": 11.4, "asymmetry": 0.58, "isotope": "105Pd", "quadrupole_coupling_size_MHz": 182, "highest_NQR_line_MHz": 51.6}}}, "ground_state": {"method": "r²SCAN", "program": "our DFT code", "energy_above_hull_meV_per_atom": 41, "magnetic_order": "ferromagnetic", "kind_of_order_is_decided_in_this_method": false}, "notes_on_the_results": {"notes": ["At Pd, a coarser mesh of k-points may change the gradient by up to a quarter, or by 0.04 × 10²¹ V/m² where it is small.", "The remaining notes are on the crystal's structure and ground state.", "Another structure of this formula, one built by analogy with a form of Y₃Pd, in space group Pnma, lies 6 meV per atom below the crystal.", "The magnetic order is undecided, since the lowest states are too close to rank with confidence."]}, "run_times": {"this_property": ["Our DFT code, r²SCAN single point with electric field gradients, 2 runs (8 atoms, spin-polarised): 35 s (1,176 k-points) and 60 s (2,304 k-points) on 16 vCPUs (AMD EPYC)."]}}